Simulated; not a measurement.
{"formula": "Rb2Na2OsO6", "space_group": "C2/m", "property": "band gap", "method": {"name": "HSE06, without phonons or spin–orbit coupling, but for the values that name the coupling", "program": "dft", "known_error": "In our tests on 13 compounds of Ru, Rh or Os without moments, to which it gave under 2.3 eV, HSE06's gap was always wider than the measured one, by 0.35 eV on average."}, "notes": ["The change that spin–orbit coupling makes to the gap is from HSE06 made self-consistent with it.", "Coordinates of k are in the reciprocal axes of the conventional cell."], "structure": {"cell": {"a": 5.923, "b": 9.668, "c": 6.625, "beta": 109.32}, "sites": [["Rb", "4g", 0, 0.1803, 0], ["Na", "4h", 0, 0.3396, 0.5], ["Os", "2c", 0, 0, 0.5], ["O", "4i", 0.1984, 0, 0.3326], ["O", "8j", 0.1897, 0.1361, 0.6716]], "relaxed_in": "r²SCAN", "starting_structure": "a calculated one from the Alexandria database"}, "values": {"band_gap_eV": 2.53, "gap_type": "direct", "valence_top_at": "zone-boundary point k = (0, 1, 0)", "conduction_bottom_at": "zone-boundary point k = (0, 1, 0)", "least_direct_gap_eV": 2.53, "band_gap_with_spin_orbit_eV": 2.47, "least_direct_gap_with_spin_orbit_eV": 2.47}, "ground_state": {"method": "r²SCAN", "program": "dft", "energy_above_hull_meV_per_atom": 32, "band_gap_eV": 1.62, "band_gap_with_spin_orbit_eV": 1.56, "magnetic_order": "none"}, "run_times": {"this_property": ["HSE06 single point with band energies, 2 runs (11 atoms): 10 s (3×3×3 k-mesh, bands at 1 k-point) and 13 s (63 k-points, bands at 5 k-points) on 16 vCPUs (Intel Xeon).", "HSE06+SOC single point with band energies (11 atoms, 3×3×3 k-mesh, bands at 1 k-point): 67 s on 16 vCPUs (Intel Xeon).", "Together these used 24 vCPU-minutes."]}}